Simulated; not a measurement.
{"formula": "Ti6PdAs2", "space_group": "P-62m", "property": "optical response and colour of a metal", "method": {"name": "r²SCAN", "program": "dft", "known_error": "In our tests on 21 metals, its reflectance near 633 nm missed the measured one by 4 percentage points in the median, but by 19 to 28 in copper, TiN and AuAl₂, and in an earlier test by 38 in VN."}, "notes": ["The spectrum is that of independent particles, without local fields or spin–orbit coupling. The free electrons' damping isn't calculated, but taken as 0.1 eV. The transitions between bands are smeared by 0.1 eV, and their lifetimes, which would smooth peaks and dips, are left out.", "A reflectance is a flat surface's at normal incidence, and the colour is that of its mirror reflection in daylight. They and ε are means over polarisations. The film is free-standing and has that mean ε, and the sunlight is AM1.5G. The sphere is far smaller than the wavelength, and a value for a range is a mean over photon energy. The dip is the lowest clear local minimum from 390 to 750 nm, and its place is only rough.", "The lowest plasmon is taken as the first energy at which ε₁ rises through zero with an ε₂ under 2, or under 5 if that zero is sharp. The strongest peak of energy loss can lie far higher. Over 8 eV ε₁ often grazes zero, so the plasmon can be many eV wide, and another zero could have counted. Its energy hasn't been tested against measurement."], "values": {"unscreened_plasma_energy_of_free_electrons_eV": 3.1, "least_unscreened_plasma_energy_over_polarisations_eV": 2.08, "polarisation_of_plasmon_and_onset": "along c", "lowest_plasmon_eV": 9.68, "interband_onset_eV": null, "reflectance_percent": {"450 nm": 50, "550 nm": 54, "633 nm": 59, "650 nm": 60}, "permittivity_at_633_nm": {"ε1": -2.6, "ε2": 23}, "dip_in_reflectance": {"wavelength_nm": 440, "reflectance_percent": 49}, "interband_ε2": {"0.5 eV": 53, "0.75 eV": 41, "1 eV": 36, "1.25 eV": 43, "1.5 eV": 33, "2 eV": 22, "3 eV": 16, "5 eV": 7.9}, "plasmonic_quality_−ε1/ε2_at_633_nm": 0.12, "colour_CIELAB": {"L*": 79, "a*": 2, "b*": 4, "C*": 5}, "sunlight_absorbed_by_an_opaque_piece_percent": 41, "daylight_through_a_10_nm_film_percent": 23, "width_of_hyperbolic_range_eV": 0.0, "absorption_of_a_small_sphere_in_water_um2_per_um3": {"400 to 700 nm": 14, "700 to 1350 nm": 3.9}, "mean_interband_ε2_from_800_to_2500_nm": 41}, "structure": {"cell": {"a": 7.037, "c": 3.402}, "sites": [["Ti", "3f", 0.4141, 0, 0], ["Ti", "3g", 0.7368, 0, 0.5], ["Pd", "1a", 0, 0, 0], ["As", "2d", "1/3", "2/3", 0.5]], "relaxed_in": "r²SCAN", "starting_structure": "a calculated one from the Open Quantum Materials Database"}, "ground_state": {"method": "r²SCAN", "program": "dft", "energy_above_hull_meV_per_atom": 60, "magnetic_order": "none"}, "notes_on_the_results": {"notes": ["The free electrons' plasma energy is 3.10 eV (2.1 across c and 4.5 along c). The plasmon is given for light polarised along c, where the crystal conducts best. That polarisation's ε₁ first rises through zero at 1.03 eV, but with an ε₂ of 34 that is too damped to count as a plasmon. The lowest zero that is sharp, or has little loss, is the plasmon at 9.68 eV.", "For light polarised along c, the ε₂ of the transitions between bands is already over 1 at 0.3 eV, the lowest energy that is looked at, so no onset is given. A clear window, in which it stays under 1 just above the plasmon, is looked for only where the plasmon lies under 5 eV.", "At 633 nm, by axis, ε is 0.65 + 26i across c and −9.1 + 17i along c. Depending on the polarisation, it reflects 57% across c and 64% along c, a contrast of 6 points by the unrounded values.", "The absorption of a small sphere of it in water has no strong, clear peak between 0.5 and 5 eV, but rises to 57 μm² per μm³ by 5 eV. The sphere's plasmon needs ε₁ near −3.5 and a small ε₂.", "From 5.18 eV to 6.42 eV, ε₁ is negative for one polarisation and positive for another, and that is the widest of several such stretches. But to count as hyperbolic it has to be larger in size than ε₂ in both, and no such range is 0.05 eV wide. Within that stretch it comes nearest at 5.48 eV, where ε is 1.1 + 7.9i across c and −1.4 + 7.4i along c."]}, "run_times": {"this_property": ["r²SCAN single point with independent-particle optics (9 atoms, 468 k-points, 142 bands, k·p interpolation between the k-points): 1.8 min on 4 vCPUs (AMD EPYC)."]}}